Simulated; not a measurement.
{"formula": "Rb2H(BH4)", "space_group": "Imm2", "property": "effective masses", "method": {"name": "r²SCAN without spin–orbit coupling or phonons, as the bare bands' conductivity masses, averaged over each edge's carriers at 300 K", "program": "The DFT code and BoltzTraP2 26.3.1", "known_error": "We have no test on bands as narrow as its holes', whose masses depend strongly on the functional, and whose real carriers often hop as small polarons, while in our tests the electrons' masses of 12 semiconductors were 8% off HSE06's."}, "notes": ["A carrier's mass is the harmonic mean over directions.", "The distance to the next band is the least at one k-point, among the states within 0.1 eV of the edge.", "Coordinates of k are in the reciprocal axes of the conventional cell.", "The remaining notes are on the crystal's structure and ground state.", "The gap in r²SCAN is typically 20 to 30% too narrow, by our tests."], "values": {"electron_mass_mₑ": 1.3, "electron_masses_by_direction_mₑ": {"along c": 0.92, "along a": 1.5, "along b": 1.8}, "electron_density_of_states_mass_mₑ": 3.3, "effective_density_of_conduction_states_at_300_K_per_cm3": 1.5e+20, "conduction_bottom_at": "zone-boundary point k = (0, 0.5, 0.5)", "distance_to_the_next_conduction_band_eV": 0.35, "hole_mass_mₑ": 6.0, "hole_masses_by_direction_mₑ": {"along c": 4.9, "along b": 6.3, "along a": 7.3}, "hole_density_of_states_mass_mₑ": 13, "effective_density_of_valence_states_at_300_K_per_cm3": 1.1e+21, "valence_top_at": "zone-boundary point k = (0.5, 0.5, 0)", "distance_to_the_next_valence_band_eV": "over 3"}, "structure": {"cell": {"a": 5.073, "b": 8.016, "c": 6.33}, "sites": [["Rb", "4d", 0, 0.229, 0], ["B", "2a", 0, 0, 0.4353], ["H", "2b", 0, 0.5, 0.3698], ["H", "4c", 0.1965, 0, 0.322], ["H", "4d", 0, 0.1247, 0.5452]], "relaxed_in": "r²SCAN", "starting_structure": "a calculated one from the Alexandria database"}, "ground_state": {"method": "r²SCAN", "program": "dft", "energy_above_hull_meV_per_atom": 42, "magnetic_order": "none"}, "notes_on_the_results": {"notes": ["The valence band comes within 0.02 eV of its top at the zone-boundary point k = (0, 0.5, 0.5) too.", "Holes, whose edge lies at the zone-boundary point k = (0.5, 0.5, 0): 4.94 mₑ along c, 6.28 along b and 7.29 along a, with a harmonic mean of 6.01. Their band comes within 0.02 eV of that edge at the zone-boundary point k = (0, 0.5, 0.5), where the gap counts as direct. Their density-of-states mass, with all bands and valleys, is 12.7 mₑ. At the edge's own wavevector, the next band lies 3.42 eV lower. Among the states within 0.1 eV of the edge, that vertical distance falls to about 3.18 eV."]}, "run_times": {"this_property": ["r²SCAN single point with band energies (8 atoms, 72 k-points, bands at 71 k-points): 17 s on 4 vCPUs (Intel Xeon).", "r²SCAN single point with band energies, 4 runs (8 atoms, 72 k-points): from 5 s (bands at 273 k-points) to 12 s (bands at 261 k-points) on 16 vCPUs (Intel Xeon), summing to 34 s.", "BoltzTraP2, band interpolation and Boltzmann transport (8 atoms, 3 bands, 569 irreducible k-points): 8 s on 4 vCPUs (AMD EPYC).", "Together these used 11 vCPU-minutes."]}}